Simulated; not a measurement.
{"formula": "Ba3Gd4O9", "space_group": "R32", "property": "surface energy and band edges", "of": {"face": "(0 1 -1 2)", "terminations": ["BaO, with O at 0.62 Å beneath it as cut", "O, with Ba at 0.21 Å beneath it as cut"]}, "method": {"name": "r²SCAN on a slab", "program": "dft"}, "notes": ["The slab's two sides differ, so its energy and stress are their means, and any pair of numbers is in the order of the terminations.", "The slab is bare and stoichiometric. A learned potential (PET-OMat, with Tb for Gd) chose its cut and starting positions, from which r²SCAN relaxed it, with its middle held.", "The remaining notes are on the crystal's structure and ground state.", "The gap in r²SCAN is typically 20 to 30% too narrow, by our tests.", "r²SCAN can choose the wrong magnetic order, or give one to a crystal that really has none."], "caution": "Some of these results are doubtful; see the notes after them.", "values": {"mean_surface_energy_J_per_m2": null, "ionisation_energy_eV": null, "electron_affinity_eV": null}, "structure": {"cell": {"a": 6.166, "c": 25.814}, "sites": [["Ba", "3a", 0, 0, 0], ["Ba", "6c", 0, 0, 0.4163], ["Gd", "6c", 0, 0, 0.1557], ["Gd", "6c", 0, 0, 0.2818], ["O", "9d", 0.4266, 0, 0], ["O", "18f", 0.0134, 0.5805, 0.4438]], "relaxed_in": "r²SCAN", "starting_structure": "a calculated one, made by putting other elements into a structure from the Materials Project or the Crystallography Open Database and relaxing it with the learned potential PET-OMat", "slab": {"atoms": 48, "thickness_A": 14.8, "surface_cell": {"a": 6.17, "b": 9.31, "gamma": 90.0}}}, "ground_state": {"method": "r²SCAN", "program": "dft", "energy_above_hull_meV_per_atom": 33, "magnetic_order": "antiferromagnetic", "kind_of_order_is_decided_in_this_method": false}, "notes_on_the_results": {"notes": ["More than 3.5 Å below the face, neighbouring atoms move 0.5 Å against each other as the slab relaxes, so it may no longer be a piece of this crystal. So its figures are unreliable, and none is given as a value.", "The cut breaks 7.0 Ba–O (2.63 to 2.82 Å) and 5.2 Gd–O (2.24 to 2.27 Å) bonds per nm², besides 5.2 Ba–O (3.43 Å) contacts, for the two new faces together.", "The remaining notes are on the crystal's structure and ground state.", "The magnetic order is undecided, since the lowest states are too close to rank with confidence.", "The gap depends on the order: in r²SCAN and on the same k-points, another state, with a net moment of 14.0 μB per formula unit, has a gap that is 0.19 eV narrower."], "on_the_method": {"known_error": "None applies, since it gives no value."}}, "run_times": {"this_property": ["The learned potential PET-OMat, first guess at the structure, which DFT may not use (16 atoms): 7 s on 4 vCPUs (Intel Xeon).", "The learned potential PET-OMat, screening and relaxations of candidate slabs, 3 runs (at most 96 atoms): from 80 s (1 face) to 4.9 min (14 faces) on 16 vCPUs, summing to 8.2 min.", "r²SCAN single point, 9 runs (spin-polarised, cell with vacuum): from 20 s (32 atoms, 16 k-points) to 12 min (96 atoms, 8 k-points) on 16 vCPUs (AMD EPYC), summing to 28 min.", "r²SCAN single point, 5 runs (spin-polarised): from 37 s (32 atoms, 4 k-points, cell with vacuum) to 1.8 min (32 atoms, 40 k-points) on 4 vCPUs (AMD EPYC), summing to 5.2 min.", "r²SCAN relaxation in a fixed cell, 2 runs (spin-polarised, cell with vacuum): 7 s (48 atoms, 6 k-points, 6 steps) and 9 s (96 atoms, 3 k-points, 5 steps) on one H100 GPU.", "r²SCAN relaxation in a fixed cell, 5 runs (spin-polarised, cell with vacuum): from 34 s (32 atoms, 9 k-points, 6 steps) to 11 min (160 atoms, 3 k-points, 9 steps) on 16 vCPUs (AMD EPYC), summing to 16 min.", "r²SCAN single point with band energies, 3 runs (spin-polarised, cell with vacuum): from 57 s (48 atoms, 16 k-points, bands at 8 k-points) to 19 min (160 atoms, 8 k-points, bands at 11 k-points) on 16 vCPUs (AMD EPYC), summing to 22 min.", "r²SCAN single point with band energies, 2 runs (16 atoms, bands at 1 k-point, spin-polarised): 15 s (25 k-points) and 23 s (36 k-points) on 4 vCPUs (AMD EPYC).", "HSE06 single point with band energies (16 atoms, 25 k-points, bands at 3 k-points, spin-polarised): 67 s on 16 vCPUs (AMD EPYC).", "HSE06 single point, 2 runs (32 atoms, 4 k-points, spin-polarised, cell with vacuum): 58 to 83 s each on 16 vCPUs (AMD EPYC).", "Together these used 21 vCPU-hours and 16 s of an H100.", "These runs were for 4 cuts of its faces together."]}}